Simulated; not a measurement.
{"material": "amorphous Hf₀.₆Sc₀.₄O₁.₃₁N₀.₃₃ on GaN", "family": "amorphous insulators on GaN and silicon carbide", "design": {"channel": "GaN", "host": "Hf", "guest": "Sc", "share": 0.4, "nitrogen": 0.2}, "what": "one periodic stack of amorphous Hf₀.₆Sc₀.₄O₁.₃₁N₀.₃₃ and GaN(0001), with two interfaces", "formula": "Ga120Hf25Sc17H18N135O62", "method": "Quenched from the melt with the learned potential PET-MAD, and partly relaxed in r²SCAN with the channel's inner planes held. The barriers use this stack's line-up, HSE06 edges for the channel, and dielectric-dependent PBE0 edges for the vibrating glass. The channel is two mirrored halves, whose backs are capped with hydrogen and face each other across a gap.", "check_against_measurements": {"summary": "Barriers for holes were compared with 18 photoemission values from three groups, mostly of simple oxides on GaN. A change of insulator within one group's values was 0.63 eV off, against 1.03 eV for predicting no change, but among the metal oxides alone it was hardly better than predicting no change. Barriers for electrons failed the same check (1.6 eV off, no better than no change), and oxynitrides, the interface's own dipole and the other properties are unchecked.", "properties": {"barrier for holes": {"bar": "missed, with an error in a change of 0.63 eV, where 0.5 was allowed and predicting no change gives 1.03", "least_change_taken_as_resolved": "0.65 eV"}}, "failed": {"barrier for electrons": "an error in a change of 1.63 eV, against a bar of 0.50 and 1.60 for predicting no change"}}, "known_limit": "Against 12 measured cases on GaN and SiC, ten of this method's conduction edges were within about 0.8 eV, as often high as low. MgO's was about 3 eV too low, and that of an oxide of Al and Ti 1.5 eV too high. So a change in the barrier for electrons between insulators was no better than predicting none.", "caveats": ["By our own rule, a cell is partly crystallised if its cations' strongest Bragg peak is over half a perfect crystal's. Glassy ones have 0.15 to 0.4 of it, and some lie between.", "The hybrid's gaps of these glasses can miss those of real films by about 2 eV either way. Silica's is 9.9 eV against a measured 8.9 (Afanas'ev and Stesmans, 2000), and MgO's barriers on GaN are 2.3 eV for holes and 0.1 for electrons, against a measured 1.2 and 2.8 (Supardan and colleagues, 2019)."], "against_photoemission": "This very pair wasn't compared. In the check's HfO₂ on GaN, the barrier for holes is 0.31 eV above the median of 2 series of measurements (whose values span 1.3 eV). Nitrogen moves the valence edge, and this design may miss by another amount.", "quench_ps": 13.8, "partly_crystallised": false, "strongest_bragg_peak_of_the_cations": 0.433, "barriers_ev": {"electrons": 0.951, "holes": 0.479}, "r2scan_gap_at_one_k_point_ev": 2.002, "largest_force_left_ev_angstrom": 0.061, "structure_from_learned_potential": {"lattice_angstrom": [[9.567, 5.524, 0.0], [-9.567, 5.524, 0.0], [0.0, 0.0, 46.968]], "sites_fractional": [["Ga", 0.0002, 0.4985, 0.5957], ["Ga", 0.1627, 0.8308, 0.5985], ["Ga", 0.9984, 0.9993, 0.5974], ["Ga", 0.1632, 0.3294, 0.5983], ["Ga", 0.3329, 0.6686, 0.5954], ["Ga", 0.3307, 0.1637, 0.5997], ["Ga", 0.4981, 0.4981, 0.5977], ["Ga", 0.6635, 0.8331, 0.5967], ["Ga", 0.4948, 0.999, 0.5989], ["Ga", 0.6648, 0.3358, 0.5989], ["Ga", 0.8322, 0.669, 0.5972], ["Ga", 0.8325, 0.1659, 0.5971], ["N", 0.1652, 0.6661, 0.5834], ["N", 0.3298, 0.9994, 0.5841], ["N", 0.1663, 0.1654, 0.5843], ["N", 0.3309, 0.4977, 0.5841], ["N", 0.4992, 0.8356, 0.5831], ["N", 0.4968, 0.3311, 0.5845], ["N", 0.6627, 0.6653, 0.5843], ["N", 0.8319, 0.9992, 0.5837], ["N", 0.6649, 0.1679, 0.5849], ["N", 0.8317, 0.4997, 0.5838], ["N", 0.9984, 0.8342, 0.5838], ["N", 0.9991, 0.331, 0.5834], ["Ga", 0.1665, 0.6672, 0.5419], ["Ga", 0.333, 0.0002, 0.5427], ["Ga", 0.1672, 0.1665, 0.5426], ["Ga", 0.333, 0.4992, 0.5423], ["Ga", 0.5002, 0.8344, 0.5418], ["Ga", 0.4993, 0.3324, 0.5426], ["Ga", 0.666, 0.6663, 0.5423], ["Ga", 0.8335, 0.0, 0.5421], ["Ga", 0.6661, 0.1668, 0.5428], ["Ga", 0.8326, 0.4995, 0.5422], ["Ga", 0.0003, 0.8337, 0.5423], ["Ga", 0.0001, 0.3328, 0.5419], ["N", 0.0, 0.5, 0.5285], ["N", 0.1667, 0.8333, 0.5285], ["N", 0.0, 0.0, 0.5285], ["N", 0.1667, 0.3333, 0.5285], ["N", 0.3333, 0.6667, 0.5285], ["N", 0.3333, 0.1667, 0.5285], ["N", 0.5, 0.5, 0.5285], ["N", 0.6667, 0.8333, 0.5285], ["N", 0.5, 0.0, 0.5285], ["N", 0.6667, 0.3333, 0.5285], ["N", 0.8333, 0.6667, 0.5285], ["N", 0.8333, 0.1667, 0.5285], ["Ga", 0.0, 0.5, 0.4868], ["Ga", 0.1667, 0.8333, 0.4868], ["Ga", 0.0, 0.0, 0.4868], ["Ga", 0.1667, 0.3333, 0.4868], ["Ga", 0.3333, 0.6667, 0.4868], ["Ga", 0.3333, 0.1667, 0.4868], ["Ga", 0.5, 0.5, 0.4868], ["Ga", 0.6667, 0.8333, 0.4868], ["Ga", 0.5, 0.0, 0.4868], ["Ga", 0.6667, 0.3333, 0.4868], ["Ga", 0.8333, 0.6667, 0.4868], ["Ga", 0.8333, 0.1667, 0.4868], ["N", 0.1667, 0.6667, 0.4732], ["N", 0.3333, 1.0, 0.4732], ["N", 0.1667, 0.1667, 0.4732], ["N", 0.3333, 0.5, 0.4732], ["N", 0.5, 0.8333, 0.4732], ["N", 0.5, 0.3333, 0.4732], ["N", 0.6667, 0.6667, 0.4732], ["N", 0.8333, 1.0, 0.4732], ["N", 0.6667, 0.1667, 0.4732], ["N", 0.8333, 0.5, 0.4732], ["N", 0.0, 0.8333, 0.4732], ["N", 1.0, 0.3333, 0.4732], ["Ga", 0.1667, 0.6667, 0.4315], ["Ga", 0.3333, 1.0, 0.4315], ["Ga", 0.1667, 0.1667, 0.4315], ["Ga", 0.3333, 0.5, 0.4315], ["Ga", 0.5, 0.8333, 0.4315], ["Ga", 0.5, 0.3333, 0.4315], ["Ga", 0.6667, 0.6667, 0.4315], ["Ga", 0.8333, 1.0, 0.4315], ["Ga", 0.6667, 0.1667, 0.4315], ["Ga", 0.8333, 0.5, 0.4315], ["Ga", 0.0, 0.8333, 0.4315], ["Ga", 1.0, 0.3333, 0.4315], ["N", 0.0, 0.5, 0.4179], ["N", 0.1667, 0.8333, 0.4179], ["N", 0.0, 0.0, 0.4179], ["N", 0.1667, 0.3333, 0.4179], ["N", 0.3333, 0.6667, 0.4179], ["N", 0.3333, 0.1667, 0.4179], ["N", 0.5, 0.5, 0.4179], ["N", 0.6667, 0.8333, 0.4179], ["N", 0.5, 0.0, 0.4179], ["N", 0.6667, 0.3333, 0.4179], ["N", 0.8333, 0.6667, 0.4179], ["N", 0.8333, 0.1667, 0.4179], ["Ga", 0.0, 0.5, 0.3762], ["Ga", 0.1667, 0.8333, 0.3762], ["Ga", 0.0, 0.0, 0.3762], ["Ga", 0.1667, 0.3333, 0.3762], ["Ga", 0.3333, 0.6667, 0.3762], ["Ga", 0.3333, 0.1667, 0.3762], ["Ga", 0.5, 0.5, 0.3762], ["Ga", 0.6667, 0.8333, 0.3762], ["Ga", 0.5, 0.0, 0.3762], ["Ga", 0.6667, 0.3333, 0.3762], ["Ga", 0.8333, 0.6667, 0.3762], ["Ga", 0.8333, 0.1667, 0.3762], ["N", 0.1667, 0.6667, 0.3626], ["N", 0.3333, 1.0, 0.3626], ["N", 0.1667, 0.1667, 0.3626], ["N", 0.3333, 0.5, 0.3626], ["N", 0.5, 0.8333, 0.3626], ["N", 0.5, 0.3333, 0.3626], ["N", 0.6667, 0.6667, 0.3626], ["N", 0.8333, 1.0, 0.3626], ["N", 0.6667, 0.1667, 0.3626], ["N", 0.8333, 0.5, 0.3626], ["N", 0.0, 0.8333, 0.3626], ["N", 1.0, 0.3333, 0.3626], ["H", 0.3333, 1.0, 0.3408], ["H", 0.1667, 0.1667, 0.3408], ["H", 0.3333, 0.5, 0.3408], ["H", 0.5, 0.8333, 0.3408], ["H", 0.6667, 0.6667, 0.3408], ["H", 0.6667, 0.1667, 0.3408], ["H", 0.8333, 0.5, 0.3408], ["H", 0.0, 0.8333, 0.3408], ["H", 1.0, 0.3333, 0.3408], ["Ga", 0.0063, 0.5025, 0.0019], ["Ga", 0.1745, 0.8342, 0.9995], ["Ga", 0.0061, 0.0005, 0.9966], ["Ga", 0.1738, 0.3334, 0.9978], ["Ga", 0.3369, 0.6667, 0.0014], ["Ga", 0.3375, 0.1654, 0.9983], ["Ga", 0.504, 0.4969, 0.0034], ["Ga", 0.6676, 0.8346, 0.0015], ["Ga", 0.5046, 0.0007, 0.0011], ["Ga", 0.67, 0.3302, 0.0009], ["Ga", 0.833, 0.67, 0.001], ["Ga", 0.8428, 0.167, 0.0015], ["N", 0.1703, 0.6684, 0.0145], ["N", 0.3385, 0.0011, 0.0139], ["N", 0.1701, 0.1671, 0.0129], ["N", 0.3359, 0.499, 0.0139], ["N", 0.5012, 0.8336, 0.0146], ["N", 0.5044, 0.3292, 0.0143], ["N", 0.6681, 0.6678, 0.0151], ["N", 0.8391, 0.9979, 0.0133], ["N", 0.6735, 0.1658, 0.014], ["N", 0.8366, 0.5018, 0.013], ["N", 0.0048, 0.8338, 0.0122], ["N", 0.0082, 0.3361, 0.0135], ["Ga", 0.1673, 0.6677, 0.0558], ["Ga", 0.3339, 0.0006, 0.0551], ["Ga", 0.167, 0.1667, 0.0543], ["Ga", 0.3325, 0.4991, 0.0554], ["Ga", 0.5001, 0.8334, 0.0558], ["Ga", 0.4998, 0.3315, 0.0556], ["Ga", 0.667, 0.6671, 0.0561], ["Ga", 0.835, 0.9995, 0.0551], ["Ga", 0.6674, 0.1664, 0.0556], ["Ga", 0.8336, 0.5004, 0.0553], ["Ga", 0.0013, 0.8345, 0.0545], ["Ga", 0.0019, 0.3337, 0.0553], ["N", 0.0, 0.5, 0.0689], ["N", 0.1667, 0.8333, 0.0689], ["N", 0.0, 0.0, 0.0689], ["N", 0.1667, 0.3333, 0.0689], ["N", 0.3333, 0.6667, 0.0689], ["N", 0.3333, 0.1667, 0.0689], ["N", 0.5, 0.5, 0.0689], ["N", 0.6667, 0.8333, 0.0689], ["N", 0.5, 0.0, 0.0689], ["N", 0.6667, 0.3333, 0.0689], ["N", 0.8333, 0.6667, 0.0689], ["N", 0.8333, 0.1667, 0.0689], ["Ga", 0.0, 0.5, 0.1106], ["Ga", 0.1667, 0.8333, 0.1106], ["Ga", 0.0, 0.0, 0.1106], ["Ga", 0.1667, 0.3333, 0.1106], ["Ga", 0.3333, 0.6667, 0.1106], ["Ga", 0.3333, 0.1667, 0.1106], ["Ga", 0.5, 0.5, 0.1106], ["Ga", 0.6667, 0.8333, 0.1106], ["Ga", 0.5, 0.0, 0.1106], ["Ga", 0.6667, 0.3333, 0.1106], ["Ga", 0.8333, 0.6667, 0.1106], ["Ga", 0.8333, 0.1667, 0.1106], ["N", 0.1667, 0.6667, 0.1242], ["N", 0.3333, 1.0, 0.1242], ["N", 0.1667, 0.1667, 0.1242], ["N", 0.3333, 0.5, 0.1242], ["N", 0.5, 0.8333, 0.1242], ["N", 0.5, 0.3333, 0.1242], ["N", 0.6667, 0.6667, 0.1242], ["N", 0.8333, 1.0, 0.1242], ["N", 0.6667, 0.1667, 0.1242], ["N", 0.8333, 0.5, 0.1242], ["N", 0.0, 0.8333, 0.1242], ["N", 1.0, 0.3333, 0.1242], ["Ga", 0.1667, 0.6667, 0.1659], ["Ga", 0.3333, 1.0, 0.1659], ["Ga", 0.1667, 0.1667, 0.1659], ["Ga", 0.3333, 0.5, 0.1659], ["Ga", 0.5, 0.8333, 0.1659], ["Ga", 0.5, 0.3333, 0.1659], ["Ga", 0.6667, 0.6667, 0.1659], ["Ga", 0.8333, 1.0, 0.1659], ["Ga", 0.6667, 0.1667, 0.1659], ["Ga", 0.8333, 0.5, 0.1659], ["Ga", 0.0, 0.8333, 0.1659], ["Ga", 1.0, 0.3333, 0.1659], ["N", 0.0, 0.5, 0.1795], ["N", 0.1667, 0.8333, 0.1795], ["N", 0.0, 0.0, 0.1795], ["N", 0.1667, 0.3333, 0.1795], ["N", 0.3333, 0.6667, 0.1795], ["N", 0.3333, 0.1667, 0.1795], ["N", 0.5, 0.5, 0.1795], ["N", 0.6667, 0.8333, 0.1795], ["N", 0.5, 0.0, 0.1795], ["N", 0.6667, 0.3333, 0.1795], ["N", 0.8333, 0.6667, 0.1795], ["N", 0.8333, 0.1667, 0.1795], ["Ga", 0.0, 0.5, 0.2212], ["Ga", 0.1667, 0.8333, 0.2212], ["Ga", 0.0, 0.0, 0.2212], ["Ga", 0.1667, 0.3333, 0.2212], ["Ga", 0.3333, 0.6667, 0.2212], ["Ga", 0.3333, 0.1667, 0.2212], ["Ga", 0.5, 0.5, 0.2212], ["Ga", 0.6667, 0.8333, 0.2212], ["Ga", 0.5, 0.0, 0.2212], ["Ga", 0.6667, 0.3333, 0.2212], ["Ga", 0.8333, 0.6667, 0.2212], ["Ga", 0.8333, 0.1667, 0.2212], ["N", 0.1667, 0.6667, 0.2348], ["N", 0.3333, 1.0, 0.2348], ["N", 0.1667, 0.1667, 0.2348], ["N", 0.3333, 0.5, 0.2348], ["N", 0.5, 0.8333, 0.2348], ["N", 0.5, 0.3333, 0.2348], ["N", 0.6667, 0.6667, 0.2348], ["N", 0.8333, 1.0, 0.2348], ["N", 0.6667, 0.1667, 0.2348], ["N", 0.8333, 0.5, 0.2348], ["N", 0.0, 0.8333, 0.2348], ["N", 1.0, 0.3333, 0.2348], ["H", 0.3333, 1.0, 0.2565], ["H", 0.1667, 0.1667, 0.2565], ["H", 0.3333, 0.5, 0.2565], ["H", 0.5, 0.8333, 0.2565], ["H", 0.6667, 0.6667, 0.2565], ["H", 0.6667, 0.1667, 0.2565], ["H", 0.8333, 0.5, 0.2565], ["H", 0.0, 0.8333, 0.2565], ["H", 1.0, 0.3333, 0.2565], ["O", 0.2101, 0.8546, 0.9602], ["O", 0.3493, 0.4329, 0.8614], ["O", 0.3562, 0.8491, 0.6908], ["Sc", 0.3023, 0.7977, 0.8194], ["Hf", 0.6788, 0.9717, 0.8175], ["Sc", 0.1947, 0.7914, 0.8833], ["O", 0.8788, 0.7086, 0.804], ["O", 0.4659, 0.8166, 0.7392], ["Hf", 0.9713, 0.8132, 0.701], ["O", 0.9921, 0.4859, 0.6356], ["O", 0.6927, 0.0525, 0.8583], ["O", 0.0079, 0.3587, 0.9118], ["Hf", 0.2882, 0.6683, 0.7139], ["Hf", 0.894, 0.5496, 0.8305], ["N", 0.6965, 0.8283, 0.7924], ["O", 0.1694, 0.1035, 0.8431], ["N", 0.6634, 0.3499, 0.6406], ["Sc", 0.501, 0.0463, 0.8781], ["O", 0.3394, 0.9125, 0.8546], ["N", 0.0242, 0.0112, 0.9563], ["O", 0.8458, 0.0215, 0.7417], ["O", 0.8023, 0.535, 0.9062], ["O", 0.1604, 0.8244, 0.637], ["N", 0.954, 0.8029, 0.7443], ["Hf", 0.8727, 0.2484, 0.8791], ["O", 0.9845, 0.1626, 0.6851], ["O", 0.7022, 0.3247, 0.9613], ["Hf", 0.6297, 0.6639, 0.9405], ["Hf", 0.152, 0.1537, 0.6626], ["Hf", 0.69, 0.3283, 0.7121], ["O", 0.4798, 0.4798, 0.6387], ["O", 0.9926, 0.0148, 0.6376], ["O", 0.9062, 0.6151, 0.6928], ["Sc", 0.8397, 0.5105, 0.9453], ["N", 0.3389, 0.1681, 0.9586], ["O", 0.8613, 0.1702, 0.9618], ["Hf", 0.875, 0.7194, 0.8822], ["Hf", 0.8716, 0.9046, 0.7667], ["Hf", 0.0391, 0.7135, 0.7694], ["N", 0.6672, 0.0034, 0.6858], ["O", 0.5286, 0.0042, 0.9613], ["O", 0.5224, 0.8597, 0.9006], ["Hf", 0.4169, 0.6639, 0.8827], ["Sc", 0.5345, 0.9937, 0.7159], ["Hf", 0.8171, 0.9793, 0.6629], ["N", 0.1428, 0.6499, 0.7436], ["O", 0.292, 0.6391, 0.7949], ["O", 0.3259, 0.5342, 0.7445], ["O", 0.4354, 0.5701, 0.9182], ["O", 0.0572, 0.8332, 0.9053], ["N", 0.3246, 0.1614, 0.6417], ["O", 0.3168, 0.6671, 0.9622], ["O", 0.527, 0.1765, 0.6901], ["Sc", 0.2995, 0.964, 0.6598], ["Sc", 1.0, 0.3402, 0.6621], ["O", 0.341, 0.9654, 0.9096], ["O", 0.7402, 0.7603, 0.9055], ["Hf", 0.3635, 0.3357, 0.9379], ["O", 0.8255, 0.8462, 0.6893], ["N", 0.8667, 0.8638, 0.8521], ["O", 0.3187, 0.3367, 0.686], ["O", 0.0167, 0.2391, 0.8568], ["Sc", 0.6545, 0.3802, 0.8795], ["Sc", 0.693, 0.1578, 0.942], ["O", 0.4927, 0.9039, 0.8015], ["Hf", 0.0391, 0.1804, 0.819], ["Sc", 0.3835, 0.8448, 0.9378], ["Sc", 0.665, 0.1626, 0.6569], ["Hf", 0.4899, 0.3269, 0.6615], ["O", 0.1656, 0.8457, 0.7993], ["O", 0.4774, 0.207, 0.8619], ["O", 0.3533, 0.6699, 0.635], ["O", 0.5832, 0.4361, 0.7042], ["O", 0.0009, 0.3256, 0.7446], ["Sc", 0.4796, 0.7278, 0.7749], ["Sc", 0.3182, 0.5119, 0.8239], ["Sc", 0.7341, 0.9099, 0.8814], ["O", 0.7949, 0.6488, 0.9614], ["O", 0.6394, 0.8103, 0.9628], ["O", 0.018, 0.0087, 0.7963], ["Hf", 0.3173, 0.5025, 0.6566], ["O", 0.8349, 0.6651, 0.6359], ["N", 0.0318, 0.7189, 0.853], ["O", 0.8521, 0.135, 0.8059], ["O", 0.1607, 0.3607, 0.8007], ["O", 0.1472, 0.9863, 0.6866], ["O", 0.286, 0.6449, 0.8507], ["O", 0.6647, 0.8474, 0.6364], ["O", 0.173, 0.5057, 0.6851], ["Hf", 0.185, 0.9943, 0.9365], ["O", 0.6788, 0.2136, 0.9014], ["O", 0.5095, 0.4851, 0.964], ["N", 0.728, 0.5554, 0.8512], ["O", 0.4453, 0.633, 0.6907], ["O", 0.2486, 0.6681, 0.9077], ["Hf", 0.0079, 0.1621, 0.9356], ["O", 0.5822, 0.7564, 0.8528], ["Sc", 0.8657, 0.1787, 0.7197], ["Hf", 0.8549, 0.5228, 0.6551], ["Hf", 0.3199, 0.2462, 0.8717], ["O", 0.6759, 0.1773, 0.7367], ["O", 0.8347, 0.1652, 0.6375], ["Hf", 0.0457, 0.8964, 0.8287], ["Sc", 0.432, 0.4818, 0.7146], ["O", 0.8454, 0.0808, 0.9066], ["O", 0.9848, 0.5302, 0.7927], ["O", 0.0162, 0.5201, 0.9612], ["O", 0.8365, 0.3819, 0.8563], ["O", 0.4793, 0.3519, 0.9035], ["O", 0.1973, 0.1779, 0.909], ["Hf", 0.1621, 0.508, 0.938], ["Hf", 0.1262, 0.4815, 0.767], ["N", 0.8287, 0.328, 0.6864], ["Sc", 0.4994, 0.8394, 0.6585], ["Hf", 0.6881, 0.6862, 0.8252], ["N", 0.4869, 0.995, 0.639], ["N", 0.1588, 0.3254, 0.639], ["O", 0.4984, 0.5711, 0.8053], ["N", 0.1815, 0.346, 0.956]]}, "structure_after_r2scan": {"lattice_angstrom": [[9.567, 5.524, 0.0], [-9.567, 5.524, 0.0], [0.0, 0.0, 46.968]], "sites_fractional": [["Ga", 0.999, 0.4989, 0.5956], ["Ga", 0.1629, 0.8316, 0.5983], ["Ga", 0.9982, 1.0, 0.5974], ["Ga", 0.1627, 0.33, 0.5983], ["Ga", 0.3329, 0.6684, 0.5951], ["Ga", 0.3299, 0.1638, 0.5996], ["Ga", 0.4975, 0.4982, 0.5976], ["Ga", 0.6636, 0.8336, 0.5966], ["Ga", 0.4943, 0.9991, 0.5986], ["Ga", 0.6643, 0.3364, 0.5986], ["Ga", 0.8321, 0.6689, 0.5968], ["Ga", 0.832, 0.1664, 0.5971], ["N", 0.165, 0.6663, 0.5834], ["N", 0.3294, 0.9997, 0.5839], ["N", 0.1656, 0.1657, 0.5842], ["N", 0.3309, 0.4981, 0.5839], ["N", 0.4991, 0.8356, 0.583], ["N", 0.4961, 0.3315, 0.5843], ["N", 0.6625, 0.6657, 0.5842], ["N", 0.8318, 0.9998, 0.5837], ["N", 0.6648, 0.1683, 0.5847], ["N", 0.8316, 0.5002, 0.5834], ["N", 0.9984, 0.8349, 0.5837], ["N", 0.9984, 0.3315, 0.5833], ["Ga", 0.1665, 0.6673, 0.542], ["Ga", 0.333, 0.0004, 0.5427], ["Ga", 0.1672, 0.1666, 0.5427], ["Ga", 0.3329, 0.4991, 0.5423], ["Ga", 0.5003, 0.8345, 0.5419], ["Ga", 0.4992, 0.3324, 0.5427], ["Ga", 0.6659, 0.6663, 0.5423], ["Ga", 0.8336, 0.0002, 0.5421], ["Ga", 0.6661, 0.1669, 0.5429], ["Ga", 0.8325, 0.4996, 0.5421], ["Ga", 0.0003, 0.8339, 0.5423], ["Ga", 0.0001, 0.3328, 0.542], ["N", 0.0, 0.5, 0.5285], ["N", 0.1667, 0.8333, 0.5285], ["N", 0.0, 0.0, 0.5285], ["N", 0.1667, 0.3333, 0.5285], ["N", 0.3333, 0.6667, 0.5285], ["N", 0.3333, 0.1667, 0.5285], ["N", 0.5, 0.5, 0.5285], ["N", 0.6667, 0.8333, 0.5285], ["N", 0.5, 0.0, 0.5285], ["N", 0.6667, 0.3333, 0.5285], ["N", 0.8333, 0.6667, 0.5285], ["N", 0.8333, 0.1667, 0.5285], ["Ga", 0.0, 0.5, 0.4868], ["Ga", 0.1667, 0.8333, 0.4868], ["Ga", 0.0, 0.0, 0.4868], ["Ga", 0.1667, 0.3333, 0.4868], ["Ga", 0.3333, 0.6667, 0.4868], ["Ga", 0.3333, 0.1667, 0.4868], ["Ga", 0.5, 0.5, 0.4868], ["Ga", 0.6667, 0.8333, 0.4868], ["Ga", 0.5, 0.0, 0.4868], ["Ga", 0.6667, 0.3333, 0.4868], ["Ga", 0.8333, 0.6667, 0.4868], ["Ga", 0.8333, 0.1667, 0.4868], ["N", 0.1667, 0.6667, 0.4732], ["N", 0.3333, 1.0, 0.4732], ["N", 0.1667, 0.1667, 0.4732], ["N", 0.3333, 0.5, 0.4732], ["N", 0.5, 0.8333, 0.4732], ["N", 0.5, 0.3333, 0.4732], ["N", 0.6667, 0.6667, 0.4732], ["N", 0.8333, 1.0, 0.4732], ["N", 0.6667, 0.1667, 0.4732], ["N", 0.8333, 0.5, 0.4732], ["N", 0.0, 0.8333, 0.4732], ["N", 1.0, 0.3333, 0.4732], ["Ga", 0.1667, 0.6667, 0.4315], ["Ga", 0.3333, 1.0, 0.4315], ["Ga", 0.1667, 0.1667, 0.4315], ["Ga", 0.3333, 0.5, 0.4315], ["Ga", 0.5, 0.8333, 0.4315], ["Ga", 0.5, 0.3333, 0.4315], ["Ga", 0.6667, 0.6667, 0.4315], ["Ga", 0.8333, 1.0, 0.4315], ["Ga", 0.6667, 0.1667, 0.4315], ["Ga", 0.8333, 0.5, 0.4315], ["Ga", 0.0, 0.8333, 0.4315], ["Ga", 1.0, 0.3333, 0.4315], ["N", 0.0, 0.5, 0.4179], ["N", 0.1667, 0.8333, 0.4179], ["N", 0.0, 0.0, 0.4179], ["N", 0.1667, 0.3333, 0.4179], ["N", 0.3333, 0.6667, 0.4179], ["N", 0.3333, 0.1667, 0.4179], ["N", 0.5, 0.5, 0.4179], ["N", 0.6667, 0.8333, 0.4179], ["N", 0.5, 0.0, 0.4179], ["N", 0.6667, 0.3333, 0.4179], ["N", 0.8333, 0.6667, 0.4179], ["N", 0.8333, 0.1667, 0.4179], ["Ga", 0.0, 0.5, 0.3762], ["Ga", 0.1667, 0.8333, 0.3762], ["Ga", 0.0, 0.0, 0.3762], ["Ga", 0.1667, 0.3333, 0.3762], ["Ga", 0.3333, 0.6667, 0.3762], ["Ga", 0.3333, 0.1667, 0.3762], ["Ga", 0.5, 0.5, 0.3762], ["Ga", 0.6667, 0.8333, 0.3762], ["Ga", 0.5, 0.0, 0.3762], ["Ga", 0.6667, 0.3333, 0.3762], ["Ga", 0.8333, 0.6667, 0.3762], ["Ga", 0.8333, 0.1667, 0.3762], ["N", 0.1667, 0.6667, 0.3626], ["N", 0.3333, 1.0, 0.3626], ["N", 0.1667, 0.1667, 0.3626], ["N", 0.3333, 0.5, 0.3626], ["N", 0.5, 0.8333, 0.3626], ["N", 0.5, 0.3333, 0.3626], ["N", 0.6667, 0.6667, 0.3626], ["N", 0.8333, 1.0, 0.3626], ["N", 0.6667, 0.1667, 0.3626], ["N", 0.8333, 0.5, 0.3626], ["N", 0.0, 0.8333, 0.3626], ["N", 1.0, 0.3333, 0.3626], ["H", 0.3333, 1.0, 0.3408], ["H", 0.1667, 0.1667, 0.3408], ["H", 0.3333, 0.5, 0.3408], ["H", 0.5, 0.8333, 0.3408], ["H", 0.6667, 0.6667, 0.3408], ["H", 0.6667, 0.1667, 0.3408], ["H", 0.8333, 0.5, 0.3408], ["H", 0.0, 0.8333, 0.3408], ["H", 1.0, 0.3333, 0.3408], ["Ga", 0.0049, 0.5027, 0.0015], ["Ga", 0.172, 0.834, 0.9993], ["Ga", 0.0042, 0.0007, 0.9964], ["Ga", 0.1712, 0.3327, 0.9976], ["Ga", 0.3348, 0.6668, 0.0012], ["Ga", 0.3349, 0.1647, 0.9979], ["Ga", 0.5017, 0.4964, 0.0031], ["Ga", 0.6649, 0.834, 0.0009], ["Ga", 0.502, 0.0002, 0.0008], ["Ga", 0.6685, 0.3312, 0.0007], ["Ga", 0.8306, 0.6704, 0.0007], ["Ga", 0.8401, 0.1665, 0.0011], ["N", 0.1687, 0.6684, 0.0144], ["N", 0.3363, 0.0006, 0.0137], ["N", 0.1682, 0.167, 0.0129], ["N", 0.3342, 0.4991, 0.0137], ["N", 0.4995, 0.8338, 0.0144], ["N", 0.5026, 0.3292, 0.0141], ["N", 0.6658, 0.6676, 0.0148], ["N", 0.8365, 0.9976, 0.0131], ["N", 0.6714, 0.1661, 0.0136], ["N", 0.8354, 0.5025, 0.0129], ["N", 0.0027, 0.8336, 0.0121], ["N", 0.0056, 0.3356, 0.0133], ["Ga", 0.1671, 0.6678, 0.0556], ["Ga", 0.3336, 0.0006, 0.055], ["Ga", 0.1667, 0.1667, 0.0543], ["Ga", 0.3323, 0.4992, 0.0553], ["Ga", 0.4999, 0.8335, 0.0556], ["Ga", 0.4995, 0.3314, 0.0555], ["Ga", 0.6668, 0.6671, 0.056], ["Ga", 0.8347, 0.9994, 0.0549], ["Ga", 0.6672, 0.1663, 0.0554], ["Ga", 0.8335, 0.5006, 0.0552], ["Ga", 0.001, 0.8345, 0.0544], ["Ga", 0.0016, 0.3336, 0.0551], ["N", 0.0, 0.5, 0.0689], ["N", 0.1667, 0.8333, 0.0689], ["N", 0.0, 0.0, 0.0689], ["N", 0.1667, 0.3333, 0.0689], ["N", 0.3333, 0.6667, 0.0689], ["N", 0.3333, 0.1667, 0.0689], ["N", 0.5, 0.5, 0.0689], ["N", 0.6667, 0.8333, 0.0689], ["N", 0.5, 0.0, 0.0689], ["N", 0.6667, 0.3333, 0.0689], ["N", 0.8333, 0.6667, 0.0689], ["N", 0.8333, 0.1667, 0.0689], ["Ga", 0.0, 0.5, 0.1106], ["Ga", 0.1667, 0.8333, 0.1106], ["Ga", 0.0, 0.0, 0.1106], ["Ga", 0.1667, 0.3333, 0.1106], ["Ga", 0.3333, 0.6667, 0.1106], ["Ga", 0.3333, 0.1667, 0.1106], ["Ga", 0.5, 0.5, 0.1106], ["Ga", 0.6667, 0.8333, 0.1106], ["Ga", 0.5, 0.0, 0.1106], ["Ga", 0.6667, 0.3333, 0.1106], ["Ga", 0.8333, 0.6667, 0.1106], ["Ga", 0.8333, 0.1667, 0.1106], ["N", 0.1667, 0.6667, 0.1242], ["N", 0.3333, 1.0, 0.1242], ["N", 0.1667, 0.1667, 0.1242], ["N", 0.3333, 0.5, 0.1242], ["N", 0.5, 0.8333, 0.1242], ["N", 0.5, 0.3333, 0.1242], ["N", 0.6667, 0.6667, 0.1242], ["N", 0.8333, 1.0, 0.1242], ["N", 0.6667, 0.1667, 0.1242], ["N", 0.8333, 0.5, 0.1242], ["N", 0.0, 0.8333, 0.1242], ["N", 1.0, 0.3333, 0.1242], ["Ga", 0.1667, 0.6667, 0.1659], ["Ga", 0.3333, 1.0, 0.1659], ["Ga", 0.1667, 0.1667, 0.1659], ["Ga", 0.3333, 0.5, 0.1659], ["Ga", 0.5, 0.8333, 0.1659], ["Ga", 0.5, 0.3333, 0.1659], ["Ga", 0.6667, 0.6667, 0.1659], ["Ga", 0.8333, 1.0, 0.1659], ["Ga", 0.6667, 0.1667, 0.1659], ["Ga", 0.8333, 0.5, 0.1659], ["Ga", 0.0, 0.8333, 0.1659], ["Ga", 1.0, 0.3333, 0.1659], ["N", 0.0, 0.5, 0.1795], ["N", 0.1667, 0.8333, 0.1795], ["N", 0.0, 0.0, 0.1795], ["N", 0.1667, 0.3333, 0.1795], ["N", 0.3333, 0.6667, 0.1795], ["N", 0.3333, 0.1667, 0.1795], ["N", 0.5, 0.5, 0.1795], ["N", 0.6667, 0.8333, 0.1795], ["N", 0.5, 0.0, 0.1795], ["N", 0.6667, 0.3333, 0.1795], ["N", 0.8333, 0.6667, 0.1795], ["N", 0.8333, 0.1667, 0.1795], ["Ga", 0.0, 0.5, 0.2212], ["Ga", 0.1667, 0.8333, 0.2212], ["Ga", 0.0, 0.0, 0.2212], ["Ga", 0.1667, 0.3333, 0.2212], ["Ga", 0.3333, 0.6667, 0.2212], ["Ga", 0.3333, 0.1667, 0.2212], ["Ga", 0.5, 0.5, 0.2212], ["Ga", 0.6667, 0.8333, 0.2212], ["Ga", 0.5, 0.0, 0.2212], ["Ga", 0.6667, 0.3333, 0.2212], ["Ga", 0.8333, 0.6667, 0.2212], ["Ga", 0.8333, 0.1667, 0.2212], ["N", 0.1667, 0.6667, 0.2348], ["N", 0.3333, 1.0, 0.2348], ["N", 0.1667, 0.1667, 0.2348], ["N", 0.3333, 0.5, 0.2348], ["N", 0.5, 0.8333, 0.2348], ["N", 0.5, 0.3333, 0.2348], ["N", 0.6667, 0.6667, 0.2348], ["N", 0.8333, 1.0, 0.2348], ["N", 0.6667, 0.1667, 0.2348], ["N", 0.8333, 0.5, 0.2348], ["N", 0.0, 0.8333, 0.2348], ["N", 1.0, 0.3333, 0.2348], ["H", 0.3333, 1.0, 0.2565], ["H", 0.1667, 0.1667, 0.2565], ["H", 0.3333, 0.5, 0.2565], ["H", 0.5, 0.8333, 0.2565], ["H", 0.6667, 0.6667, 0.2565], ["H", 0.6667, 0.1667, 0.2565], ["H", 0.8333, 0.5, 0.2565], ["H", 0.0, 0.8333, 0.2565], ["H", 1.0, 0.3333, 0.2565], ["O", 0.2014, 0.8515, 0.96], ["O", 0.3429, 0.4322, 0.8614], ["O", 0.3554, 0.8477, 0.6904], ["Sc", 0.2958, 0.7945, 0.8192], ["Hf", 0.6695, 0.9607, 0.8181], ["Sc", 0.1867, 0.7882, 0.883], ["O", 0.8703, 0.7029, 0.804], ["O", 0.4625, 0.8127, 0.7388], ["Hf", 0.9717, 0.8154, 0.7017], ["O", 0.9874, 0.4852, 0.6353], ["O", 0.6865, 0.0515, 0.8583], ["O", 0.0032, 0.3584, 0.9117], ["Hf", 0.2839, 0.6663, 0.714], ["Hf", 0.886, 0.5466, 0.8304], ["N", 0.686, 0.8196, 0.7916], ["O", 0.1626, 0.1028, 0.8433], ["N", 0.6599, 0.3481, 0.6398], ["Sc", 0.4943, 0.0418, 0.8781], ["O", 0.3315, 0.9106, 0.8544], ["N", 0.0175, 0.0088, 0.956], ["O", 0.8491, 0.02, 0.741], ["O", 0.795, 0.5328, 0.9064], ["O", 0.1618, 0.8275, 0.6367], ["N", 0.9464, 0.7985, 0.7449], ["Hf", 0.8667, 0.2465, 0.8792], ["O", 0.9817, 0.1639, 0.6847], ["O", 0.6998, 0.3284, 0.9611], ["Hf", 0.6207, 0.6594, 0.9403], ["Hf", 0.1507, 0.154, 0.6631], ["Hf", 0.6838, 0.3238, 0.7123], ["O", 0.4768, 0.4774, 0.6381], ["O", 0.993, 0.0174, 0.6372], ["O", 0.9097, 0.6209, 0.6925], ["Sc", 0.839, 0.5139, 0.9452], ["N", 0.3334, 0.1649, 0.9581], ["O", 0.8534, 0.1672, 0.9613], ["Hf", 0.8657, 0.7161, 0.8821], ["Hf", 0.8665, 0.9024, 0.7671], ["Hf", 0.0333, 0.7109, 0.7697], ["N", 0.6658, 0.0024, 0.6856], ["O", 0.5224, 0.0027, 0.9609], ["O", 0.5136, 0.8568, 0.8999], ["Hf", 0.4091, 0.6597, 0.8823], ["Sc", 0.5313, 0.9898, 0.7158], ["Hf", 0.8167, 0.9792, 0.6628], ["N", 0.1396, 0.6509, 0.7438], ["O", 0.2853, 0.6351, 0.7951], ["O", 0.3171, 0.5307, 0.7442], ["O", 0.4215, 0.5649, 0.9185], ["O", 0.0492, 0.8322, 0.9048], ["N", 0.3224, 0.1617, 0.6413], ["O", 0.3123, 0.6668, 0.9622], ["O", 0.5234, 0.1751, 0.6894], ["Sc", 0.2994, 0.9649, 0.6601], ["Sc", 0.9988, 0.3419, 0.6624], ["O", 0.3335, 0.9627, 0.9094], ["O", 0.7222, 0.7494, 0.9043], ["Hf", 0.3563, 0.3324, 0.9378], ["O", 0.8266, 0.8457, 0.6887], ["N", 0.8579, 0.8618, 0.8517], ["O", 0.3158, 0.3359, 0.6856], ["O", 0.0096, 0.242, 0.856], ["Sc", 0.6485, 0.3771, 0.8794], ["Sc", 0.6857, 0.1594, 0.9421], ["O", 0.4868, 0.8995, 0.8013], ["Hf", 0.0318, 0.1763, 0.8189], ["Sc", 0.3775, 0.8422, 0.9374], ["Sc", 0.6632, 0.1624, 0.6568], ["Hf", 0.489, 0.3259, 0.6613], ["O", 0.1611, 0.8451, 0.7995], ["O", 0.4696, 0.2041, 0.862], ["O", 0.3548, 0.6685, 0.6345], ["O", 0.5797, 0.434, 0.7036], ["O", 0.9961, 0.3279, 0.7435], ["Sc", 0.4728, 0.7241, 0.7748], ["Sc", 0.3084, 0.5065, 0.8237], ["Sc", 0.7264, 0.9073, 0.8811], ["O", 0.7896, 0.6489, 0.9611], ["O", 0.6333, 0.8074, 0.9623], ["O", 0.0167, 0.0064, 0.7962], ["Hf", 0.3169, 0.502, 0.6567], ["O", 0.8348, 0.6626, 0.6352], ["N", 0.0233, 0.7152, 0.8528], ["O", 0.8432, 0.1206, 0.8052], ["O", 0.1523, 0.3547, 0.8001], ["O", 0.1474, 0.989, 0.687], ["O", 0.279, 0.643, 0.8508], ["O", 0.665, 0.8496, 0.636], ["O", 0.1715, 0.5082, 0.6845], ["Hf", 0.1777, 0.9904, 0.9362], ["O", 0.6711, 0.2096, 0.9015], ["O", 0.5036, 0.4811, 0.9637], ["N", 0.7198, 0.5509, 0.8512], ["O", 0.4432, 0.63, 0.6911], ["O", 0.2412, 0.6653, 0.9073], ["Hf", 0.001, 0.1596, 0.9356], ["O", 0.5745, 0.7572, 0.8514], ["Sc", 0.8613, 0.1756, 0.7194], ["Hf", 0.8522, 0.522, 0.6556], ["Hf", 0.3148, 0.2457, 0.8719], ["O", 0.6734, 0.1729, 0.7361], ["O", 0.8327, 0.166, 0.6372], ["Hf", 0.0417, 0.896, 0.8288], ["Sc", 0.4278, 0.4783, 0.7148], ["O", 0.844, 0.0785, 0.9057], ["O", 0.977, 0.5258, 0.7923], ["O", 0.0139, 0.5191, 0.961], ["O", 0.8278, 0.378, 0.8562], ["O", 0.4732, 0.3532, 0.9032], ["O", 0.1911, 0.1758, 0.9089], ["Hf", 0.1596, 0.5063, 0.9376], ["Hf", 0.1195, 0.4788, 0.7669], ["N", 0.8235, 0.3298, 0.6861], ["Sc", 0.4978, 0.8387, 0.6583], ["Hf", 0.6786, 0.6793, 0.8246], ["N", 0.4856, 0.9944, 0.6386], ["N", 0.1568, 0.3266, 0.6388], ["O", 0.4893, 0.5623, 0.8054], ["N", 0.1756, 0.3426, 0.9559]]}, "definitions": "The barrier for holes is the channel's valence edge less the insulator's, and that for electrons is the insulator's conduction edge less the channel's. By our own rule, the glass's valence edge passes over one filled level for every 20 anions, which in oxides usually puts it 0.2 to 0.7 eV under the highest, and with nitrogen can put it further. Its conduction edge passes over up to as many empty levels that are spread over fewer than ten atoms.", "run_times": ["r²SCAN and HSE06 on the channel's crystal (4 atoms): 11 s on 16 vCPUs (Intel Xeon).", "melt, quench and vibrations of the glass with PET-MAD, 6 runs (105 atoms): 1,985 to 2,296 s each on 4 vCPUs (AMD EPYC).", "r²SCAN relaxation of the glass in the DFT code, 6 runs (105 atoms): 165 to 854 s each on 16 vCPUs (AMD EPYC, Intel Xeon).", "levels of the glass in the DFT code, once with HSE06 and twice with dielectric-dependent PBE0, 6 runs (105 atoms): 443 to 799 s each on 16 vCPUs (AMD EPYC, Intel Xeon).", "melt and quench of the insulator on the channel with PET-MAD, 10 runs (287 atoms): 928 to 1,371 s each on 16 vCPUs (AMD EPYC, Intel Xeon).", "r²SCAN relaxation of the stack in the DFT code, 10 runs (377 atoms): 457 to 1,034 s each on 16 vCPUs (AMD EPYC, Intel Xeon)."]}